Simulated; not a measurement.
{"formula": "Tl2MnIn2Cl6", "space_group": "C2/m", "property": "band gap", "method": {"name": "HSE06, without phonons or spin–orbit coupling, but for the values that name the coupling", "program": "dft", "known_error": "In our tests on 44 magnetic insulators of 3d metals, HSE06 missed the measured gap, mostly an edge of absorption, by 0.7 eV on average, and was usually too wide."}, "notes": ["Whether the gap is direct is judged in the zone of the magnetic cell, which is twice as large as the crystal's primitive cell and folds its bands.", "Excitations within a partly filled d shell can absorb light far below this gap.", "That is with the moments along c, and is only an estimate, since a magnet's band edges may be other states in the two methods.", "The remaining notes are on the crystal's structure and ground state.", "r²SCAN+U+rVV10 can choose the wrong magnetic order, or give one to a crystal that really has none."], "values": {"band_gap_eV": 2.54, "gap_type": "direct", "least_direct_gap_eV": 2.54, "band_gap_with_spin_orbit_eV": 2.47, "sizes_of_the_largest_moments_within_atomic_spheres_μB": {"Mn": 4.51}}, "structure": {"cell": {"a": 8.2, "b": 11.595, "c": 7.258, "beta": 104.96}, "sites": [["Tl", "4g", 0, 0.2017, 0], ["Mn", "2c", 0, 0, 0.5], ["In", "4h", 0, 0.3562, 0.5], ["Cl", "4i", 0.1645, 0, 0.2437], ["Cl", "8j", 0.1952, 0.1549, 0.6887]], "relaxed_in": "r²SCAN+U+rVV10 (U = 1.7 eV on Mn)", "starting_structure": "a calculated one from the Alexandria database"}, "ground_state": {"method": "r²SCAN+U+rVV10", "program": "dft", "energy_above_hull_meV_per_atom": 68, "band_gap_eV": 2.05, "band_gap_with_spin_orbit_eV": 1.98, "magnetic_order": "antiferromagnetic"}, "notes_on_the_results": {"notes": ["The gap with spin–orbit coupling is HSE06's, less the 0.07 eV that the coupling takes from the gap in r²SCAN+U+rVV10 on this structure.", "The remaining notes are on the crystal's structure and ground state.", "The spins lie 7.1 Å or more apart and hardly couple, so they would be paramagnetic at all but the lowest temperatures."]}, "run_times": {"this_property": ["HSE06 single point with band energies (22 atoms, 12 k-points, bands at 4 k-points, spin-polarised): 75 s on 32 vCPUs (Intel Xeon).", "PBEsol+U single point (22 atoms, 4 k-points, spin-polarised): 16 s on 4 vCPUs (Intel Xeon).", "HSE06 single point (22 atoms, 12 k-points, spin-polarised): 51 s on 32 vCPUs (Intel Xeon).", "Together these used 68 vCPU-minutes."]}}